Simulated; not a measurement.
{"formula": "Zr3TaSi2", "space_group": "Fmm2", "property": "Bader charges", "method": {"name": "r²SCAN, with Bader's analysis of the density", "program": "our DFT code", "known_error": "In our tests on over 100 crystals, our DFT code's and VASP's mean charges of an element differed by 0.01 e in the median, and by about 0.3 e at most, in perchlorates, where our DFT code's match a calculation with all the electrons."}, "notes": ["Sites are numbered by element in the order of the structure's list, and are given only where an element's atoms differ by 0.05 e or more.", "A Bader charge is not an oxidation state: in a salt it's usually smaller, and in an alloy it also counts how the atoms share the space.", "Our own script averages the atoms' charges, and gives any maximum of the density on a bond between two like atoms of a non-metal or metalloid to those atoms.", "Electrons between the atoms, as in an electride, count as an atom's unless the density has a maximum there.", "The values leave out spin–orbit coupling."], "values": {"mean_charges_e": {"Zr": 1.09, "Ta": -0.16, "Si": -1.55}, "charges_of_unlike_sites_e": {"Zr1": 1.18, "Zr2": 1.04}, "mean_basin_volumes_Å3": {"Zr": 16.0, "Ta": 22.3, "Si": 19.9}}, "structure": {"cell": {"a": 5.24, "b": 9.051, "c": 9.288}, "sites": [["Zr", "4a", 0, 0, 0], ["Zr", "8c", 0, 0.1582, 0.3432], ["Ta", "4a", 0, 0, 0.6843], ["Si", "8b", 0.25, 0.25, 0.0957]], "relaxed_in": "r²SCAN", "starting_structure": "a calculated one from the Open Quantum Materials Database"}, "ground_state": {"method": "r²SCAN", "program": "our DFT code", "energy_above_hull_meV_per_atom": 44, "magnetic_order": "none"}, "run_times": {"this_property": ["Our DFT code, r²SCAN single point with Bader charges (6 atoms, 864 k-points): 34 s on 4 vCPUs (AMD EPYC)."]}}